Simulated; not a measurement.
{"formula": "RaNp(PO4)2", "space_group": "C2/c", "property": "magnetic ground state among collinear orders", "method": {"name": "r²SCAN+U (U = 1 eV on Np)", "program": "dft", "known_error": "Our tests don't give its error for the magnetic order of a compound of Np or Pu, and it can choose the wrong order, or give one to a crystal that really has none."}, "notes": ["The moments are spins alone, and a site's is that within a sphere whose radius is about 0.4 of its atom's shortest bond.", "The values with spin–orbit coupling rest on a further run, with no atom moved and the spins started along c. All the others leave it out. A small change in an actinide's spin doesn't show that the coupling matters little.", "Nearly all the compounds of Ra from which the hull is built are copies of like elements' compounds, so a missing competing phase is likelier than usual.", "The moments on neptunium are the spins alone, without the orbital moment, which opposes the spin and is usually as large or larger. The real moments on neptunium, and their order, may be quite different, or they may vanish.", "With spin–orbit coupling a gap in r²SCAN+U is usually too narrow, so it needn't be nearer the real one than the gap without."], "caution": "Some of these results are doubtful; see the notes after them.", "structure": {"cell": {"a": 13.007, "b": 5.407, "c": 9.499, "beta": 102.92}, "sites": [["Ra", "4c", 0.25, 0.25, 0], ["Np", "4e", 0, 0.1863, 0.25], ["P", "8f", 0.0857, 0.2601, 0.6123], ["O", "8f", 0.03, 0.1838, 0.9086], ["O", "8f", 0.1071, 0.4866, 0.1875], ["O", "8f", 0.1186, 0.28, 0.466], ["O", "8f", 0.1481, 0.0506, 0.7049]], "relaxed_in": "r²SCAN+U (U = 1 eV on Np)", "starting_structure": "a guess, made by putting other elements into another crystal's structure, with its cell estimated from like compounds, by learned potentials and a fit to DFT's volumes"}, "values": {"magnetic_order": "antiferromagnetic", "kind_of_order_is_decided_in_this_method": false, "net_moment_μB_per_formula_unit": 0.0, "site_moments_μB": {"Np": [2.68, -2.68]}, "with_spin_orbit": {"sizes_of_spin_moments_μB": {"Np": 2.55}}, "without_it_on_the_same_k_points": {"sizes_of_spin_moments_μB": {"Np": 2.68}}, "list_of_orders": [{"order": "spins opposed in all of the Np–Np pairs at 5.16 Å, none at 5.41 Å and all at 7.04 Å", "energy_meV_per_magnetic_atom": -0.3}, {"order": "the ground state's order (spins opposed in all of the Np–Np pairs at 5.16 Å, none at 5.41 Å and none at 7.04 Å)", "energy_meV_per_magnetic_atom": -0.3}, {"order": "spins opposed in half of the Np–Np pairs at 5.16 Å, none at 5.41 Å and none at 7.04 Å", "energy_meV_per_magnetic_atom": -0.2}, {"order": "spins opposed in half of the Np–Np pairs at 5.16 Å, none at 5.41 Å and all at 7.04 Å", "energy_meV_per_magnetic_atom": -0.2}, {"order": "parallel spins", "energy_meV_per_magnetic_atom": 0}]}, "ground_state": {"method": "r²SCAN+U", "program": "dft", "energy_above_hull_meV_per_atom": 0}, "notes_on_the_results": {"notes": ["By their coarse meshes of k-points, the list's energies can be several meV off.", "The lowest orders that were compared lie within 1 meV per magnetic atom of each other, so in this method the crystal would order only below about 10 K, if at all, unless other pairs of spins couple more strongly.", "The magnetic order is undecided, since the lowest states are too close to rank with confidence. One of them has a net moment of 3.0 μB per formula unit, and the values are for another. Spins are opposed in all of the Np–Np pairs at 5.16 Å and in none at 5.41 Å. The spins form alternating (001) layers, 4.6 Å apart.", "This is the lowest state found from 11 collinear starts. The list's distances and energies, per Np, are from rougher runs with fewer k-points, on the structure relaxed from parallel spins. With the full k-points, and relaxed only where that promised a gain, this state lies 0.3 meV per Np below parallel spins. Relaxing this order promised next to no gain, so its structure is the one to which the parallel start relaxed. The gap depends on the order: in r²SCAN+U and on the same k-points, another state, with a net moment of 3.0 μB per formula unit, has a gap that is 0.11 eV narrower. The list leaves out further states, from 0.0 up.", "The electrons with a U may settle in several states, and this is the lowest that a search found in this cell."]}}